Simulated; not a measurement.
{"formula": "La2Si2O7", "space_group": "P-1", "property": "electronic permittivity and Born charges", "method": {"name": "HSE06 perturbation theory, with the ions held, on the structure from r²SCAN", "program": "dft", "known_error": "In our tests of HSE06 on 19 crystals without moments, the electronic permittivity was typically 2% from the measured one, and at worst 35% too low."}, "notes": ["The indices and the reflectance, at normal incidence, hold well below the gap and above the vibrations, and the polarisability is by Clausius and Mossotti's relation. A single permittivity is a mean over directions, and the single index and the reflectance follow from the mean electronic permittivity. The principal indices are listed lowest first, and the birefringence is their spread.", "Tensors have x along a and y in the plane of a and b, and a Born tensor is that of the atom at its site's listed position, with a row for each direction of the field. An element's sites are numbered in the structure's order.", "The structure's stability wasn't tested in HSE06.", "The remaining notes are on the crystal's structure and ground state.", "The gap in r²SCAN is typically 20 to 30% too narrow, by our tests."], "values": {"electronic_permittivity": 3.29, "refractive_index": 1.81, "principal_refractive_indices": [1.799, 1.813, 1.833], "birefringence": 0.034, "reflectance_below_the_gap": 0.084, "electronic_polarisability_Å3_per_formula_unit": 15.1, "electronic_permittivity_tensor": [[3.3, 0.01, 0.02], [0.01, 3.25, 0.04], [0.02, 0.04, 3.34]], "born_charges_e": [{"site": "La1", "mean": 4.11, "tensor": [[3.85, -0.11, -0.2], [-0.08, 4.34, 0.09], [-0.18, 0.13, 4.13]]}, {"site": "La2", "mean": 4.11, "tensor": [[4.1, 0.34, 0.01], [0.21, 3.85, 0.25], [0.07, 0.25, 4.39]]}, {"site": "La3", "mean": 4.09, "tensor": [[4.11, -0.29, -0.03], [-0.37, 3.98, 0.11], [-0.08, 0.16, 4.18]]}, {"site": "La4", "mean": 4.07, "tensor": [[4.28, 0.3, 0.09], [0.37, 3.78, 0.28], [0.25, 0.33, 4.15]]}, {"site": "Si1", "mean": 3.16, "tensor": [[3.25, 0.12, 0.03], [-0.02, 3.05, 0.22], [-0.05, -0.17, 3.19]]}, {"site": "Si2", "mean": 3.15, "tensor": [[3.12, -0.07, 0.26], [-0.18, 3.12, -0.02], [0.07, 0.08, 3.22]]}, {"site": "Si3", "mean": 3.17, "tensor": [[3.09, -0.2, -0.11], [0.05, 3.19, -0.28], [0.05, -0.18, 3.22]]}, {"site": "Si4", "mean": 3.16, "tensor": [[3.27, -0.12, 0.42], [0.2, 2.99, 0.04], [0.15, -0.02, 3.22]]}, {"site": "O1", "mean": -2.13, "tensor": [[-2.29, -0.18, -0.13], [-0.14, -2.03, -0.09], [-0.07, -0.06, -2.08]]}, {"site": "O2", "mean": -2.05, "tensor": [[-2.82, -0.22, -0.19], [-0.2, -1.48, 0.08], [-0.2, 0.08, -1.83]]}, {"site": "O3", "mean": -1.99, "tensor": [[-1.58, 0.14, 0.04], [0.14, -2.85, -0.29], [0.02, -0.21, -1.55]]}, {"site": "O4", "mean": -2.09, "tensor": [[-2.42, 0.07, 0.12], [0.08, -1.6, -0.17], [0.1, -0.16, -2.26]]}, {"site": "O5", "mean": -1.97, "tensor": [[-1.72, -0.07, 0.07], [-0.12, -1.73, -0.7], [0, -0.73, -2.47]]}, {"site": "O6", "mean": -2.09, "tensor": [[-2.18, -0.3, -0.23], [-0.39, -2.37, -0.06], [-0.18, -0.06, -1.72]]}, {"site": "O7", "mean": -2.04, "tensor": [[-1.99, 0.04, -0.01], [0.07, -2.32, 0.19], [0.01, 0.21, -1.83]]}, {"site": "O8", "mean": -1.96, "tensor": [[-1.79, 0.11, 0.6], [0.07, -1.68, 0.03], [0.74, 0.02, -2.42]]}, {"site": "O9", "mean": -2.09, "tensor": [[-1.38, -0.36, -0.06], [-0.4, -2.49, 0.17], [-0.12, 0.15, -2.39]]}, {"site": "O10", "mean": -2.14, "tensor": [[-2.35, -0.01, -0.12], [0, -1.74, 0.08], [-0.11, 0.11, -2.34]]}, {"site": "O11", "mean": -2.17, "tensor": [[-2.05, 0.17, -0.11], [0.18, -2.36, 0.18], [-0.1, 0.12, -2.1]]}, {"site": "O12", "mean": -2.1, "tensor": [[-2.48, 0.32, -0.23], [0.28, -1.36, -0.12], [-0.15, -0.15, -2.47]]}, {"site": "O13", "mean": -2.11, "tensor": [[-2.5, 0.33, -0.11], [0.26, -1.98, 0.1], [-0.14, 0.09, -1.84]]}, {"site": "O14", "mean": -2.09, "tensor": [[-1.53, 0, -0.1], [-0.01, -2.31, -0.08], [-0.08, 0, -2.43]]}]}, "measured": ["Measured on La2Si2O7 (phase not stated): refractive index 1.762 (at 589 nm, greatest principal value)."], "structure": {"cell": {"a": 6.821, "b": 6.875, "c": 12.517, "alpha": 82.84, "beta": 88.3, "gamma": 88.88}, "sites": [["La", "2i", 0.0809, 0.3337, 0.1558], ["La", "2i", 0.2377, 0.7152, 0.3518], ["La", "2i", 0.3226, 0.2631, 0.8615], ["La", "2i", 0.3693, 0.8672, 0.6394], ["Si", "2i", 0.1625, 0.8141, 0.0885], ["Si", "2i", 0.1634, 0.1942, 0.4118], ["Si", "2i", 0.2268, 0.3956, 0.6068], ["Si", "2i", 0.4301, 0.7844, 0.8962], ["O", "2i", 0.0037, 0.3266, 0.9517], ["O", "2i", 0.0183, 0.8663, 0.6546], ["O", "2i", 0.0608, 0.9815, 0.15], ["O", "2i", 0.0766, 0.4155, 0.7086], ["O", "2i", 0.0926, 0.2833, 0.5242], ["O", "2i", 0.2937, 0.6384, 0.8385], ["O", "2i", 0.2974, 0.3521, 0.3363], ["O", "2i", 0.2995, 0.9035, 0.9827], ["O", "2i", 0.3035, 0.5971, 0.5423], ["O", "2i", 0.3086, 0.6699, 0.1656], ["O", "2i", 0.3072, 0.0053, 0.447], ["O", "2i", 0.3804, 0.3151, 0.045], ["O", "2i", 0.4026, 0.2505, 0.6531], ["O", "2i", 0.4885, 0.9622, 0.804]], "relaxed_in": "r²SCAN", "starting_structure": "a measured one from the Crystallography Open Database"}, "ground_state": {"method": "r²SCAN", "program": "dft", "energy_above_hull_meV_per_atom": 0, "magnetic_order": "none"}, "run_times": {"this_property": ["HSE06 single point (44 atoms, 9 k-points): 6.4 min on 16 vCPUs (AMD EPYC).", "HSE06 DFPT permittivity and Born charges with their ground state (44 atoms, 9 k-points): 10 min on 16 vCPUs (AMD EPYC).", "Together these used 4.5 vCPU-hours."]}}